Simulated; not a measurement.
{"formula": "AgCu2TaSe4", "space_group": "P-42m", "property": "point defect", "of": {"defect": "Ag vacancy"}, "method": {"name": "r²SCAN+rVV10 supercell at one k-point, searched from several starting structures in PBEsol, corrected for its size, and set against HSE06's band edges", "program": "VASP 6.6.1, with our DFT code for the band edges and the permittivity, and pydefect 0.10.1 for the correction"}, "notes": ["Charges from +1 to −1 were calculated, in a supercell of 48 atoms whose images lie 10.0 Å apart. There, at one mean-value k-point, away from Γ, VASP relaxed five defect structures with PBEsol, and then, with r²SCAN+rVV10, the best at each charge that the defect held. A relaxation stops, often at its first step in the second functional, once it is predicted to gain under 4 meV more in the first or 8 meV in the second, and that gain is counted. One that runs out of steps may have up to 50 meV left. The size correction (after Kumagai and Oba) uses a static permittivity of 6.1 to 6.7 by axis.", "The remaining notes are on the crystal's structure and ground state.", "r²SCAN+rVV10 puts Cu's and Ag's filled d levels too high, so such a compound's gap is typically 0.6 to 1.1 eV too narrow, and can close."], "caution": "Some of these results are doubtful; see the notes after them.", "structure": {"cell": {"a": 5.651, "c": 6.056}, "sites": [["Ag", "1a", 0, 0, 0], ["Cu", "2f", 0.5, 0, 0.5], ["Ta", "1c", 0, 0, 0.5], ["Se", "4n", 0.2555, 0.2555, 0.2748]], "relaxed_in": "r²SCAN+rVV10", "starting_structure": "a calculated one, made by putting other elements into a structure from the Materials Project or the Crystallography Open Database and relaxing it with the learned potential PET-OMat"}, "values": {"host_band_gap_eV": 2.31, "stable_charges": [0, -1], "further_charges_may_be_stable": true, "transition_levels": [{"charges": "0/-1", "above_valence_band_eV": null, "below_conduction_band_eV": null}], "formation_energy_with_fermi_level_at_valence_band_top_eV": {"0": null, "-1": 1.3}, "formation_energy_with_fermi_level_in_mid_gap_eV": 0.14, "growth_for_these_energies": {"favours_the_defect": "most", "chemical_potentials_from_elements_at_0_K_eV": {"Ag": -0.16}, "in_equilibrium_with": ["solid Ag₂Se from the Materials Project", "solid AgSe₂ (structure by analogy)"]}, "opposite_growth": {"chemical_potentials_from_elements_at_0_K_eV": {"Ag": 0.0}, "in_equilibrium_with": ["elemental Ag"], "adds_to_formation_energy_eV": 0.16}}, "ground_state": {"method": "r²SCAN+rVV10", "program": "our DFT code", "energy_above_hull_meV_per_atom": 0, "magnetic_order": "none"}, "notes_on_the_results": {"notes": ["Aligned by the mean electrostatic potential, HSE06's valence-band top lies 0.43 eV below r²SCAN+rVV10's, and its conduction-band bottom 0.21 eV above r²SCAN+rVV10's, whose gap is 1.68 eV with the supercell's settings. These values leave out spin–orbit coupling, which narrows the ground state's gap by 0.03 eV. Unless it is said below, a deep level stays put while those edges move, so its depth changes by that edge's shift.", "The level (0/−1) isn't settled: at a charge of 0, no state was found that holds its hole, but with a calculated band mass of 0.78 free-electron masses that would be bound too tightly for a hydrogen-like model. It isn't known whether the defect can turn positive.", "At a charge of −1, its 4 nearest Se (at first 2.63 Å away) move about 0.15 Å inwards, and its 2 nearest Ta (at first 3.03 Å away) move by under 0.05 Å on average.", "These further numbers aren't settled. With a calculated band mass of 0.78 free-electron masses, a hydrogen-like model would bind the hole at a charge of 0 by roughly 0.25 eV, though it doesn't hold for so tight an orbit.", "These numbers aren't settled, and are only for information. With the Fermi level at the valence-band top, the formation energy came out at 1.05 eV or less at a charge of 0. A bound isn't a run's energy, but that of the next charge with a weakly bound carrier added.", "With the Fermi level less than 1.01 eV below the conduction-band bottom its energy is below zero, so it would form until it had pushed the Fermi level back."], "on_the_method": {"known_error": "This sort of defect wasn't checked systematically, but donors' levels deeper than 0.1 eV were 0.4 eV from measured ones on average, and anion vacancies' 0.6 eV; formation energies were 0.5 eV off for Schottky and Frenkel pairs, nearly all in halides, and a like calculation of neutral oxygen vacancies was 0.8 eV off."}}, "run_times": {"this_property": ["Our DFT code, r²SCAN single point, 2 runs (8 atoms): 6 s (48 k-points) and 15 s (192 k-points) on 4 vCPUs (AMD EPYC).", "Our DFT code, r²SCAN single point with band energies, 2 runs (8 atoms, 48 k-points): 6 s (bands at 13 k-points) and 16 s (bands at 41 k-points) on 4 vCPUs (AMD EPYC).", "Our DFT code, HSE06 single point with band energies (8 atoms, 54 k-points, bands at 8 k-points): 92 s on 16 vCPUs (Intel Xeon).", "Our DFT code, r²SCAN single point with band energies (8 atoms, 5×5×5 k-mesh, bands at 4 k-points): 7 s on 4 vCPUs (AMD EPYC).", "Our DFT code, r²SCAN DFPT Γ-point phonons, permittivity and Born charges with their ground state (8 atoms, 5×5×5 k-mesh, further k-points of its own for the field's response): 52 s on 16 vCPUs (Intel Xeon).", "pydefect, finite-size charge corrections, 5 runs: 2 s each on 4 vCPUs (AMD EPYC), summing to 10 s.", "Its runs, timed or not, include those on the perfect crystal, and any on an element, but not those behind its hull of competing phases."]}}